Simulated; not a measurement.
{"formula": "Hf4ZrC4", "space_group": "I4/m", "property": "surface energy and work function", "of": {"face": "(0 0 1)", "termination": "Hf4ZrC4, with Hf4ZrC4 at 2.31 Å beneath it as cut"}, "method": {"name": "r²SCAN on a slab", "program": "dft", "known_error": "In our r²SCAN tests, work functions were 0.2 eV too low on average and up to 0.7 (37 faces of 16 crystals), and five elements' mean surface energies within 21% of measurement; compounds' are untested."}, "notes": ["The surface stress is rough: in our test on one face of a metal, it went from 0.8 to 1.9 N/m with the mesh and the thickness.", "The cut breaks 21.9 Hf–Hf (3.23 to 3.24 Å), 14.6 Hf–C (2.31 Å) and 14.6 Hf–Zr (3.37 Å) bonds per nm², for the two new faces together.", "The slab is bare and stoichiometric. A learned potential (PET-OMat) chose its cut and starting positions, from which r²SCAN relaxed it. A reconstruction may have been missed, and no other thickness was tried.", "The values leave out spin–orbit coupling."], "structure": {"cell": {"a": 7.398, "c": 4.618}, "sites": [["Hf", "8h", 0.1869, 0.3893, 0], ["Zr", "2a", 0, 0, 0], ["C", "8h", 0.0992, 0.7007, 0]], "relaxed_in": "r²SCAN", "starting_structure": "a calculated one from the Alexandria database", "slab": {"atoms": 45, "thickness_A": 11.5, "surface_cell": {"a": 7.4, "b": 7.4, "gamma": 90.0}}}, "values": {"surface_energy_J_per_m2": 1.86, "work_function_eV": 3.52, "tensile_surface_stress_averaged_over_directions_N_per_m": 3.4, "outer_atoms_move_out_from_slab_middle_A": {"C": 0.01, "Hf": -0.09, "Zr": 0.03}}, "ground_state": {"method": "r²SCAN", "program": "dft", "energy_above_hull_meV_per_atom": 28, "magnetic_order": "none"}, "run_times": {"this_property": ["The learned potential PET-OMat, first guess at the structure, which DFT may not use (9 atoms): 8 s on 4 vCPUs (AMD EPYC).", "The learned potential PET-OMat, screening and relaxations of candidate slabs, 3 runs (at most 112 atoms): from 26 s (1 face) to 2.3 min (14 faces) on 16 vCPUs, summing to 3.2 min.", "r²SCAN relaxation in a fixed cell (45 atoms, 25 k-points, cell with vacuum, 5 steps): 68 s on 4 vCPUs (Intel Xeon 6975P-C).", "r²SCAN relaxation in a fixed cell, 3 runs (cell with vacuum): from 57 s (27 atoms, 49 k-points, 5 steps) to 95 s (54 atoms, 32 k-points, 6 steps) on 16 vCPUs (AMD EPYC), summing to 3.8 min.", "r²SCAN single point, 2 runs: 87 s (45 atoms, 64 k-points, cell with vacuum) and 6.5 min (9 atoms, 1,856 k-points) on 4 vCPUs.", "r²SCAN single point, 6 runs: from 37 s (9 atoms, 1,700 k-points) to 2.0 min (54 atoms, 72 k-points, cell with vacuum) on 16 vCPUs (AMD EPYC), summing to 7.1 min.", "Together these used 4.4 vCPU-hours.", "These runs were for 4 cuts of its faces together."]}}